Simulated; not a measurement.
{"formula": "Rb2Ge2Se5", "space_group": "C2/c", "property": "relaxed structure and formation energy", "method": {"name": "r²SCAN+rVV10", "program": "dft"}, "notes": ["A learned potential took the relaxation's first steps, and DFT finished it. No distortion of lower symmetry was looked for, except any that an order of spins or orbitals brings, so the crystal may be unstable against one.", "The hull is built from a list of measured and predicted phases of these elements, in the same method. Most of those were relaxed by a learned potential and then loosely by DFT, which in a few left the potential's cell as it was.", "A label such as Rb1 counts that element's sites, in the structure's order.", "The formation energy is relative to bcc Rb, diamond Ge and trigonal Se.", "The relaxed crystal is itself among the listed phases, one from the Materials Project.", "The gap in r²SCAN+rVV10 is typically 20 to 30% too narrow, by our tests."], "caution": "Some of these results are doubtful; see the notes after them.", "structure": {"cell": {"a": 16.034, "b": 16.036, "c": 9.392, "beta": 106.86}, "sites": [["Rb", "8f", 0.1343, 0.0742, 0.1225], ["Rb", "8f", 0.1556, 0.3654, 0.3891], ["Ge", "8f", 0.0683, 0.2025, 0.6165], ["Ge", "8f", 0.1074, 0.3736, 0.9096], ["Se", "4e", 0, 0.5387, 0.25], ["Se", "4e", 0, 0.8888, 0.25], ["Se", "8f", 0.0417, 0.2843, 0.05], ["Se", "8f", 0.1223, 0.1228, 0.4656], ["Se", "8f", 0.1789, 0.2858, 0.7743], ["Se", "8f", 0.2113, 0.4489, 0.0735]], "relaxed_in": "r²SCAN+rVV10", "before_relaxation": {"source": "a calculated one from the Materials Project", "space_group": "C2/c", "cell": {"a": 16.35, "b": 16.353, "c": 9.469, "beta": 104.05}, "sites": [["Rb", "8f", 0.1324, 0.08, 0.114], ["Rb", "8f", 0.157, 0.3682, 0.3815], ["Ge", "8f", 0.0683, 0.2013, 0.6123], ["Ge", "8f", 0.1023, 0.3692, 0.9023], ["Se", "4e", 0, 0.5451, 0.25], ["Se", "4e", 0, 0.8867, 0.25], ["Se", "8f", 0.0363, 0.2828, 0.0473], ["Se", "8f", 0.1256, 0.1199, 0.4682], ["Se", "8f", 0.1733, 0.2836, 0.7637], ["Se", "8f", 0.2016, 0.4448, 0.055]]}}, "values": {"formation_energy_eV_per_atom": -0.811, "energy_above_hull_meV_per_atom": 0, "cohesive_energy_eV_per_atom": 3.4, "band_gap_eV": 1.99, "gap_is_direct": true, "least_direct_gap_eV": 1.99, "density_g_per_cm3": 4.09, "volume_Å3_per_atom": 32.1, "magnetic_order": "none", "dimensions_of_bonding": 3, "is_polar": false, "nearest_neighbours_Å": {"Ge–Se": 2.26, "Rb–Se": 3.37}, "neighbours": {"Rb1 and Rb2": "9 Se at 3.37 to 4.20 Å and 1 Ge at 3.88 to 3.95 Å [more Se from 5.00 Å]", "Ge1 and Ge2": "4 Se at 2.26 to 2.40 Å [GeSe₄ tetrahedron, angles 104 to 113°]", "Se1": "2 Ge at 2.38 Å (108° apart) and 2 Rb at 3.71 Å", "Se2": "2 Ge at 2.39 Å (104° apart) and 4 Rb (2 at 3.59 and 2 at 4.05 Å)", "Se3": "2 Ge at 2.38 and 2.39 Å (109° apart) and 3 Rb (1 at 3.44, 1 at 3.62 and 1 at 3.67 Å)", "Se4": "1 Ge at 2.26 Å and 5 Rb (3 at 3.37 to 3.47 and 2 at 4.02 to 4.03 Å)", "Se5": "2 Ge at 2.37 and 2.40 Å (106° apart) and 3 Rb (1 at 3.64, 1 at 3.75 and 1 at 4.20 Å)", "Se6": "1 Ge at 2.26 Å and 4 Rb at 3.43 to 3.77 Å"}, "shortest_distances_of_other_pairs_Å": {"Ge–Ge": 3.78}, "lowest_mixture_of_other_formulas": [{"formula": "RbGe2Se4", "space_group": "P2_1/c", "share_of_atoms": 0.389, "formation_energy_eV_per_atom": -0.627, "structure_is_by_analogy": true}, {"formula": "Rb2GeSe3", "space_group": "C2/m", "share_of_atoms": 0.333, "formation_energy_eV_per_atom": -1.026, "structure_is_from": "the Materials Project"}, {"formula": "RbGeSe3", "space_group": "Pna2_1", "share_of_atoms": 0.278, "formation_energy_eV_per_atom": -0.726}], "energy_above_that_mixture_meV_per_atom": -24}, "measured": ["Measured on Rb4Ge4Se10 (phase not stated): density 4.04 g/cm³ (calculated from X-ray cell)."], "notes_on_the_results": {"notes": ["Through its 4 Se, each Ge shares corners with 3 Ge (Ge–Se–Ge 104 to 109°). That count leaves out Rb.", "Learned potentials relaxed some other structures of this formula and put them higher, and DFT didn't calculate them, so one may still be lower.", "No moments survive from a start with parallel spins.", "The band gap is direct, at Γ. The valence bands are as high at the zone-boundary point k = (0, 0, 0.5), to within 0.01 eV. Here k is in the reciprocal axes of the conventional cell."], "on_the_method": {"known_error": "On compounds with a large volume per atom in our tests, it missed measured formation enthalpies by 0.06 eV per atom and volumes by 1.7% on average. Its competing phases and elements may have used any of our builds. Put on one zero, their energies agreed within 0.13 meV per atom in nine of ten, but about one magnetic run in fifty ended in another state."}}, "run_times": {"relaxation_and_ground_state": ["The learned potential PET-MAD, first guess at the structure, which DFT may not use (36 atoms): 16 s on 4 vCPUs (AMD EPYC).", "r²SCAN+rVV10 single point, 2 runs (36 atoms): 22 s (12 k-points, spin-polarised) and 54 s (40 k-points) on 16 vCPUs.", "r²SCAN+rVV10 relaxation (36 atoms, 12 k-points, 6 steps): 23 s on 16 vCPUs (AMD EPYC).", "r²SCAN+rVV10 single point with band energies, 3 runs (36 atoms, 12 k-points): from 22 s (bands at 15 k-points) to 31 s (bands at 26 k-points) on 16 vCPUs (AMD EPYC), summing to 81 s.", "Together these used 49 vCPU-minutes."]}}